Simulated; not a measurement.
{"formula": "LaY2Sb2", "space_group": "P4/mbm", "property": "relaxed structure and formation energy", "method": {"name": "r²SCAN+rVV10", "program": "dft", "known_error": "On compounds with a large volume per atom in our tests, it missed measured formation enthalpies by 0.06 eV per atom and volumes by 1.7% on average. Its competing phases and elements may have used any of our builds. Put on one zero, their energies agreed within 0.13 meV per atom in nine of ten, but about one magnetic run in fifty ended in another state."}, "notes": ["A learned potential took the relaxation's first steps, and DFT finished it. No distortion of lower symmetry was looked for, except any that an order of spins or orbitals brings, so the crystal may be unstable against one.", "The values with spin–orbit coupling rest on a further run, with no atom moved and the spins started along c. All the others leave it out.", "The hull is built from a list of measured and predicted phases of these elements, in the same method. Most of those were relaxed by a learned potential and then loosely by DFT, which in a few left the potential's cell as it was.", "In our tests the cohesive energies of 22 transition metals missed by 0.4 eV per atom on average, and a compound carries its elements' errors in proportion.", "The states at the Fermi level are averaged over about 0.1 eV.", "The formation energy is relative to double hcp La, hcp Y (ferromagnetic in r²SCAN+rVV10, unlike the real metal; the moments lower that metal by about 40 meV per Y atom) and rhombohedral Sb.", "Our list of phases has no other structure of this formula, so none was compared.", "r²SCAN+rVV10 can give a metal moments that are too large, or that the real one lacks, and can choose the wrong order."], "values": {"formation_energy_eV_per_atom": -1.134, "energy_above_hull_meV_per_atom": 77, "cohesive_energy_eV_per_atom": 4.84, "band_gap_eV": 0.0, "states_at_fermi_level_per_eV_per_atom": 0.38, "unenhanced_sommerfeld_coefficient_mJ_per_K2_per_mol_of_atoms": 0.91, "density_g_per_cm3": 6.35, "volume_Å3_per_atom": 29.31, "magnetic_order": "antiferromagnetic", "kind_of_order_is_decided_in_this_method": true, "net_moment_μB_per_formula_unit": 0.0, "formation_energy_with_spin_orbit_eV_per_atom": -1.135, "band_gap_with_spin_orbit_eV": 0.0, "states_at_fermi_level_with_spin_orbit_per_eV_per_atom": 0.39, "dimensions_of_bonding": 3, "is_polar": false, "nearest_neighbours_Å": {"Y–Sb": 3.16, "La–Sb": 3.24}, "neighbours": {"La": "4 Sb at 3.24 Å, 8 Y at 3.81 Å and 2 La at 4.08 Å", "Y": "6 Sb (2 at 3.16 and 4 at 3.25 Å), 1 Y at 3.63 Å and 4 La at 3.81 Å", "Sb": "6 Y (2 at 3.16 and 4 at 3.25 Å), 2 La at 3.24 Å and 1 Sb at 3.52 Å"}, "lowest_mixture_of_other_formulas": [{"formula": "Y5Sb3", "space_group": "P6_3/mcm", "share_of_atoms": 0.64, "formation_energy_eV_per_atom": -1.117, "structure_is_from": "the Materials Project"}, {"formula": "La4Sb3", "space_group": "I-43d", "share_of_atoms": 0.28, "formation_energy_eV_per_atom": -1.338, "structure_is_from": "the Materials Project"}, {"formula": "LaSb", "space_group": "Fm-3m", "share_of_atoms": 0.08, "formation_energy_eV_per_atom": -1.52, "structure_is_from": "the Materials Project"}], "energy_above_that_mixture_meV_per_atom": 77}, "structure": {"cell": {"a": 8.476, "c": 4.081}, "sites": [["La", "2a", 0, 0, 0], ["Y", "4h", 0.1513, 0.6513, 0.5], ["Sb", "4g", 0.3532, 0.8532, 0]], "relaxed_in": "r²SCAN+rVV10", "before_relaxation": {"source": "a calculated one from the Alexandria database", "space_group": "P4/mbm", "cell": {"a": 8.47, "c": 4.114}, "sites": [["La", "2a", 0, 0, 0], ["Y", "4h", 0.1551, 0.6551, 0.5], ["Sb", "4g", 0.3566, 0.8566, 0]]}}, "run_times": {"relaxation_and_ground_state": ["The learned potential PET-MAD, first guess at the structure, which DFT may not use (10 atoms): 14 s on 4 vCPUs (AMD EPYC).", "r²SCAN+rVV10 single point, 5 runs (10 atoms): from 8 s (108 k-points, light settings) to 40 s (162 k-points, spin-polarised, light settings) on 4 vCPUs (AMD EPYC), summing to 1.9 min.", "r²SCAN+rVV10 single point, 18 runs (spin-polarised): from 9 s (20 atoms, 54 k-points, light settings) to 86 s (20 atoms, 81 k-points, light settings) on 16 vCPUs, summing to 9.2 min.", "r²SCAN+rVV10 relaxation, 5 runs (spin-polarised): from 14 s (10 atoms, 126 k-points, 5 steps) to 3.9 min (10 atoms, 150 k-points, 6 steps) on 16 vCPUs, summing to 10 min.", "r²SCAN+rVV10 single point with band energies (20 atoms, 150 k-points, bands at 61 k-points, spin-polarised): 1.8 min on 16 vCPUs (Intel Xeon).", "r²SCAN+rVV10 single point with density of states (20 atoms, 36 k-points, 288-point k-mesh for the density of states, spin-polarised): 38 s on 16 vCPUs (Intel Xeon).", "r²SCAN+rVV10+SOC single point with density of states (20 atoms, 36 k-points, 288-point k-mesh for the density of states): 96 s on 16 vCPUs (AMD EPYC).", "Together these used 6.5 vCPU-hours."]}}